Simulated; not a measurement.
{"material": "PtPb", "space_group": "P6_3/mmc (194)", "method": "Plane-wave PAW DFT in our DFT code, on a perfect, fully ordered crystal, which may really be disordered, or stable only at another pressure or temperature. The main method, r²SCAN, relaxed it at 0 K within its space group, and searched its primitive cell for a lower electronic or magnetic state. Its Fermi surface is in r²SCAN, PBEsol, LAK (the meta-GGA of Lebeda, Aschebrock and Kümmel), HSE06 and r²SCAN with spin–orbit coupling, all from that structure and any moments, with no further search. Spin–orbit coupling is left out unless it's named. The interpolated bands were cut into sheets at a row of energies, for a thermal mean at 295 K, and Chambers's formula was summed over the electrons' semiclassical orbits on them, without magnetic breakdown. Except in any section on phonons, the scattering isn't calculated. Every state is assumed to have either the same mean free path λ or the same relaxation time, whose size then cancels from the weak-field Hall coefficient.", "definitions": "The Hall tensor R is that of E = (R B) × J, and is negative for electrons. Its mean is a third of its trace. The Hall density is 1/|eR|, from that mean, and counts the carriers only for a single round pocket. ρλ is the resistivity times an equal path, and its mean is that of the mean conductivity. The Hall mobility is the size of the mean R over the mean resistivity, so in an anisotropic metal it mixes directions. It's left out where the anisotropy is extreme, or puts it above the mobility for every choice of axes. The ballistic conductance is per area of the named plane. x lies along a, y in the plane of a and b, and z at right angles to both.", "tests": "Our tests, as shares of a Hall tensor's largest component (or of 0.5e-10 m³/C, if that is more), for assumed scattering: in the main method, finer meshes and sheets moved about 4,000 metals' tensors at 0 K by a median 0.3%, about one in 100 by over 10%, and the worst by 56%. Our own sum over the triangles stands in for the orbits where the usual sheets failed, where ρλ differs over tenfold between directions, or where the tensors at 0 and 295 K lie very far apart. In PBEsol, VASP with BoltzTraP2 repeated 131 cells of up to 8 atoms within a median 2.5% for equal paths and 5% for equal times, though a tenth were over about 20% off, and the worst 73%. The finer settings moved the mean transverse magnetoresistance at 100 T nm by a median 0.3% of itself and up to 20%, where it's over 0.001%. HSE06's k-mesh is twice as coarse as the others', and neither it nor the phonons' meshes were tested.", "lab_check": "Our Hall coefficients missed their lab check, which was fixed beforehand for equal paths. In 15 nonmagnetic compounds at room temperature, two of them silicides and none an aluminide, the main method's differed from the measured ones by a median 59%, with one sign wrong, and 5 of 14 elements' signs were wrong too. For equal times the compounds' differed by 57%, with no sign wrong. With the phonons' own scattering they differed by 39%, with no sign wrong, in the 14 that gave a value. Most of the measurements are of films or were read off figures, and three doubtful ones were left out. Other studies of three of our worst misses, which we looked for only afterwards, differ from those used by up to tenfold and lie nearer to ours, so these figures may overstate our errors up to twofold.", "series": ["The Pb–Pt system: Hall coefficients", "Crystals in P6_3/mmc with 2 Pt and 2 X in the primitive cell: Hall coefficients"], "doubts": ["Some of these results are doubtful; see the notes after them."], "with_the_phonons'_scattering": {"method": "The linearised Boltzmann equation was solved at 295 K, at each functional's own 0 K lattice and without spin–orbit coupling, with harmonic phonons and their couplings from density-functional perturbation theory. It leaves out thermal expansion, anharmonicity, defects and all other scattering. The mean free path is ρλ over the resistivity, averaged over three axes.", "doubts": ["Some of these results are doubtful; see the notes after them."], "by_method": {"r²SCAN": {"Hall_coefficient_1e-10_m3_C": {"field along a": -0.361, "field along c": -0.34, "mean": -0.354}, "resistivity_uohm_cm": {"along a": 13.6, "along c": 28.2, "mean": 16.4}, "mean_free_path_nm": 6.12, "Hall_mobility_cm2_V_s": 2.2, "cell_lengths_A": [4.322, 4.322, 5.521]}, "PBEsol": {"Hall_coefficient_1e-10_m3_C": {"field along a": -0.205, "field along c": -0.275, "mean": -0.228}, "resistivity_uohm_cm": {"along a": 13.1, "along c": 27.6, "mean": 15.8}, "mean_free_path_nm": 6.18, "Hall_mobility_cm2_V_s": 1.4, "cell_lengths_A": [4.298, 4.298, 5.478]}, "RPBE": {"Hall_coefficient_1e-10_m3_C": {"field along a": -0.81, "field along c": -1.29, "mean": -0.968}, "resistivity_uohm_cm": {"along a": 18.0, "along c": 34.3, "mean": 21.4}, "mean_free_path_nm": 4.94, "Hall_mobility_cm2_V_s": 4.5, "cell_lengths_A": [4.435, 4.435, 5.595]}}, "the_resistivity's_lab_check": "This method missed its lab check. At room temperature the main method differed from the measured phonon-limited resistivities of 10 compounds by a factor of 1.6 on average (7 too low). Studies of one compound can differ by 70%. It differed from 16 less certain values, most of which include defects' resistance, by a factor of 1.9 on average (15 too low).", "notes_on_the_results": {"doubts": ["In PBEsol the program puts the Hall tensor's numerical error at over 5%."]}}, "Hall_coefficient_at_295_K_for_assumed_scattering_1e-10_m3_C": {"r²SCAN": {"equal_mean_free_paths": {"field along a": -0.477, "field along c": -0.745, "mean": -0.566}, "equal_relaxation_times": {"field along a": 0.111, "field along c": 0.058, "mean": 0.093}}, "PBEsol": {"equal_mean_free_paths": {"field along a": -0.069, "field along c": -0.633, "mean": -0.257}, "equal_relaxation_times": {"field along a": 0.199, "field along c": 0.02, "mean": 0.139}}, "LAK": {"equal_mean_free_paths": {"field along a": -0.45, "field along c": -0.794, "mean": -0.565}, "equal_relaxation_times": {"field along a": 0.01, "field along c": -0.083, "mean": -0.021}}, "HSE06": {"equal_mean_free_paths": {"field along a": 0.04, "field along c": -0.659, "mean": -0.193}, "equal_relaxation_times": {"field along a": -0.01, "field along c": 0.103, "mean": 0.027}}, "r²SCAN with spin–orbit coupling": {"equal_mean_free_paths": {"field along a": -0.448, "field along c": -0.688, "mean": -0.528}, "equal_relaxation_times": {"field along a": 0.138, "field along c": -0.285, "mean": -0.003}}}, "its_mean_for_equal_paths": {"sign": "All 5 methods with a value have it negative, though they share that assumption.", "range_across_methods_1e-10_m3_C": 0.373, "as_percent_of_their_mean_size": 88.0, "equal_times_give_the_opposite_sign_in": ["r²SCAN", "PBEsol"]}, "from_that_mean": {"LAK": {"sign": "as of electrons", "Hall_density_1e22_per_cm3": 11.1, "Hall_density_per_atom": 2.47, "Hall_mobility_for_each_nm_of_path_cm2_V_s": 0.549}, "HSE06": {"sign": "as of electrons", "Hall_density_1e22_per_cm3": 32.4, "Hall_density_per_atom": 7.22, "Hall_mobility_for_each_nm_of_path_cm2_V_s": 0.184}, "r²SCAN with spin–orbit coupling": {"sign": "as of electrons", "Hall_density_1e22_per_cm3": 11.8, "Hall_density_per_atom": 2.64, "Hall_mobility_for_each_nm_of_path_cm2_V_s": 0.493}}, "by_band_in_r²SCAN_for_equal_paths": {"about": "The bands near the Fermi level, upwards in energy, but for those with next to no part. Two that a screw axis sticks together on a face of the zone count as one.", "bands": [{"percent_of_the_conductivity": 44.3, "part_of_the_mean_Hall_coefficient_1e-10_m3_C": 0.478}, {"percent_of_the_conductivity": 55.7, "part_of_the_mean_Hall_coefficient_1e-10_m3_C": -1.04}]}, "magnetoresistance": {"about": "The rise of the resistivity in a field, in % and to no finer than 0.001, for equal paths. It depends only on the field times the path. A mean is over fields and currents along x, y and z. These values have no lab check.", "transverse_mean": {"r²SCAN": {"100 T nm": 0.82, "1000 T nm": 27.0}, "PBEsol": {"100 T nm": 0.86, "1000 T nm": 28.0}, "LAK": {"100 T nm": 0.82, "1000 T nm": 27.0}, "HSE06": {"100 T nm": 0.64, "1000 T nm": 22.0}, "r²SCAN with spin–orbit coupling": {"100 T nm": 0.94, "1000 T nm": 34.0}}, "longitudinal_mean": {"r²SCAN": {"100 T nm": 0.46, "1000 T nm": 14.0}, "PBEsol": {"100 T nm": 0.5, "1000 T nm": 15.0}, "LAK": {"100 T nm": 0.45, "1000 T nm": 14.0}, "HSE06": {"100 T nm": 0.45, "1000 T nm": 14.0}, "r²SCAN with spin–orbit coupling": {"100 T nm": 0.36, "1000 T nm": 13.0}}, "in_r²SCAN_at_100_T_nm": {"field along x": {"current along x": 0.33, "current along y": 0.51, "current along z": 1.1}, "field along y": {"current along x": 0.51, "current along y": 0.32, "current along z": 1.1}, "field along z": {"current along x": 0.86, "current along y": 0.86, "current along z": 0.74}}}, "Fermi_surface": {"r²SCAN": {"rho_lambda_1e-16_ohm_m2": {"along a": 8.68, "along c": 15.8, "mean": 10.2}, "mean_speed_1e5_m_s": 9.68, "ballistic_conductance_1e15_S_m2": {"(0001)": 0.588, "(10-10)": 0.818, "(11-20)": 0.812, "(10-11)": 0.739}}, "PBEsol": {"rho_lambda_1e-16_ohm_m2": {"along a": 8.74, "along c": 14.5, "mean": 10.1}, "mean_speed_1e5_m_s": 8.98, "ballistic_conductance_1e15_S_m2": {"(0001)": 0.618, "(10-10)": 0.816, "(11-20)": 0.812, "(10-11)": 0.75}}, "LAK": {"rho_lambda_1e-16_ohm_m2": {"along a": 8.84, "along c": 15.3, "mean": 10.3}, "mean_speed_1e5_m_s": 9.7, "ballistic_conductance_1e15_S_m2": {"(0001)": 0.597, "(10-10)": 0.806, "(11-20)": 0.801, "(10-11)": 0.733}}, "HSE06": {"rho_lambda_1e-16_ohm_m2": {"along a": 8.58, "along c": 18.7, "mean": 10.5}, "mean_speed_1e5_m_s": 11.8, "ballistic_conductance_1e15_S_m2": {"(0001)": 0.537, "(10-10)": 0.819, "(11-20)": 0.809, "(10-11)": 0.723}}, "r²SCAN with spin–orbit coupling": {"rho_lambda_1e-16_ohm_m2": {"along a": 8.94, "along c": 17.8, "mean": 10.7}, "mean_speed_1e5_m_s": 8.78, "ballistic_conductance_1e15_S_m2": {"(0001)": 0.54, "(10-10)": 0.787, "(11-20)": 0.782, "(10-11)": 0.705}}}, "at_0_K": {"Hall_coefficient_1e-10_m3_C": {"r²SCAN": {"equal_mean_free_paths": {"field along a": -0.776, "field along c": -0.816, "mean": -0.789}, "equal_relaxation_times": {"field along a": 0.094, "field along c": 0.079, "mean": 0.089}}}, "largest_change_of_a_component_with_finer_meshes_and_sheets_in_r²SCAN": {"equal_mean_free_paths": {"1e-10_m3_C": 0.003, "percent_of_the_largest_component": 0.4}, "equal_relaxation_times": {"1e-10_m3_C": 0.001, "percent_of_the_largest_component": 1.5}}}, "copper_calculated_likewise": {"Hall_coefficient_at_295_K_1e-10_m3_C": {"with_the_phonons'_scattering": {"r²SCAN": -0.399, "PBEsol": -0.389, "RPBE": -0.477}, "equal_mean_free_paths": {"r²SCAN": -0.357, "PBEsol": -0.358, "LAK": -0.35, "HSE06": -0.375}, "equal_relaxation_times": {"r²SCAN": -0.452, "PBEsol": -0.453, "LAK": -0.444, "HSE06": -0.472}}, "transverse_magnetoresistance_at_100_T_nm_percent": {"r²SCAN": 0.027, "PBEsol": 0.027, "LAK": 0.027, "HSE06": 0.028}}, "structure_in_r²SCAN": {"conventional_cell": {"lengths_A": [4.3225, 4.3225, 5.5206], "angles_deg": [90.0, 90.0, 120.0]}, "primitive_vectors_A": [[4.3225, 0.0, 0.0], [-2.1612, 3.7434, 0.0], [0.0, 0.0, 5.5206]], "fractional_sites": [["Pt", 0.0, 0.0, 0.0], ["Pt", 0.0, 0.0, 0.5], ["Pb", 0.3333, 0.6667, 0.25], ["Pb", 0.6667, 0.3333, 0.75]]}, "notes_on_the_results": {"doubts": ["The mean Hall coefficient's sign depends on the scattering: r²SCAN's for equal paths is the opposite of that for equal times, and so may be wrong."]}, "run_times": ["r²SCAN relaxation of the crystal, with a search for lower electronic states, in our DFT code (4 atoms): 40 s on 32 vCPUs (AMD EPYC).", "r²SCAN Fermi sheets at 295 K, with their orbits in a magnetic field, in our DFT code (4 atoms): 353 s on 16 vCPUs (Intel Xeon).", "r²SCAN Fermi sheets at 0 K, with their orbits in a magnetic field, in our DFT code, 2 runs (4 atoms): 18 to 47 s each on 16 vCPUs (AMD EPYC).", "PBEsol Fermi sheets at 295 K, with their orbits in a magnetic field, in our DFT code (4 atoms): 104 s on 16 vCPUs (AMD EPYC 9R45).", "LAK Fermi sheets at 295 K, with their orbits in a magnetic field, in our DFT code (4 atoms): 118 s on 16 vCPUs (AMD EPYC 9R45).", "HSE06 Fermi sheets at 295 K, with their orbits in a magnetic field, in our DFT code (4 atoms): 222 s on 16 vCPUs (Intel Xeon).", "r²SCAN with spin–orbit coupling Fermi sheets at 295 K, with their orbits in a magnetic field, in our DFT code (4 atoms): 195 s on 16 vCPUs (Intel Xeon).", "r²SCAN phonons and their Hall coefficient, in our DFT code (4 atoms): 741 s on 32 vCPUs (AMD EPYC).", "PBEsol relaxation of the crystal, with a search for lower electronic states, in our DFT code (4 atoms): 25 s on 32 vCPUs (AMD EPYC).", "PBEsol phonons and their Hall coefficient, in our DFT code (4 atoms): 451 s on 32 vCPUs (Intel Xeon).", "RPBE relaxation of the crystal, with a search for lower electronic states, in our DFT code (4 atoms): 18 s on 32 vCPUs (AMD EPYC).", "RPBE phonons and their Hall coefficient, in our DFT code (4 atoms): 590 s on 32 vCPUs (AMD EPYC)."]}